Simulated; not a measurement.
{"material": "amorphous Y₀.₉Ga₀.₁O₁.₅ on monolayer MoS₂", "family": "amorphous insulators on monolayer channels", "design": {"channel": "MoS2", "host": "Y", "guest": "Ga", "share": 0.1, "nitrogen": 0}, "what": "one periodic stack of partly crystallised Y₀.₉Ga₀.₁O₁.₅ and monolayer MoS₂, with two interfaces", "formula": "Ga4Mo12Y40H8O70S24", "method": "A stack is periodic, with one perfect trigonal prismatic sheet of 12 formula units between the two faces of a film of the insulator. The film was melted and quenched alone by the learned potential PET-MAD, with every mass set to 25 u, and four hydrogens on each face, which extra anions balance (two H₂O in an oxide). Restraints kept it within 21 Å, the anions apart, and each hydrogen on an anion near its face. That potential, with D3's dispersion, laid the sheet on the film and set the stack's height. Then r²SCAN+rVV10 relaxed its atoms for up to about eight steps at Γ, and r²SCAN at one other k-point lined up the sheet and the film's middle by the potentials at their atoms. The insulator's edges are medians over 6 cells of the glass alone, which PET-MAD quenched and r²SCAN relaxed. They are from PBE0 with 1/ε∞ of exact exchange, in one snapshot of PET-MAD's zero-point and 300 K vibrations. The sheet is cut from the 2H crystal, as r²SCAN+rVV10 relaxes that. Its edges are the free sheet's in HSE06, each moved as spin–orbit coupling moves r²SCAN's. The code is our DFT code, but for the crystal, the spin–orbit shifts and the glass's ε∞, which are VASP's.", "check_against_measurements": {"summary": "This method failed its check, against 20 barriers for holes by photoemission on MoS₂ and WS₂ of one or more layers. A change of insulator was 1.31 eV off (root mean square), where 0.5 was allowed and predicting no change gives 1.28. The values were 1.0 eV off, and the worst, one each of TiO₂ and ZnO, 2.5 eV. Three changes of channel on silica were 0.95 eV off, against 0.57. Six conduction edges by internal photoemission were from 0.4 eV too low to 1.4 eV too high. These figures are from before hydrogen was tethered to the anions in the melt. The channel's gap, which the barrier for electrons subtracts, is unchecked, as are the density, the permittivity and the bonds.", "properties": {}}, "caveats": ["The barriers rest on the dipoles of the film's faces, which the potential and the assumed amount of hydrogen set, and the standard errors leave that out. The potential feels no long-range field, and nothing keeps a film unpolarised. So a stack's barriers are for the film's middle, between faces whose own can differ by 2 eV. An insulator that is grown on a sheet may meet it quite differently, and its screening of the sheet's gap isn't included.", "A stack has a gap if r²SCAN gives it over 0.3 eV at its one k-point. The others are averaged in, and the mean is unsound if they are the majority.", "By our own rule, a cell is partly crystallised if its cations' strongest Bragg peak is over half a perfect crystal's. Glassy ones have 0.15 to 0.4 of it, and some lie between.", "The hybrid's gaps of these glasses can miss those of real films by about 2 eV either way. Silica's is 9.9 eV against a measured 8.9 (Afanas'ev and Stesmans, 2000).", "The quick quench leaves defects in some films, such as molecules of water, or silicon with under four anions."], "this_stack": {"electron_barrier_ev": 2.815, "hole_barrier_ev": 0.777, "r2scan_gap_at_one_k_point_ev": 1.414}, "mean_of_all_stacks": {"electron_barrier_ev": 3.301, "hole_barrier_ev": 0.289, "percent_with_a_gap": 100.0}, "partly_crystallised": true, "strongest_bragg_peak_of_the_cations": 0.535, "closest_pair_across_without_hydrogen": {"atoms": "S–O", "angstrom": 2.77}, "hydrogens_on_no_anion": 0, "oxygens_with_two_or_more_hydrogens": 0, "quench_ps": 14.7, "structure_from_learned_potential": {"lattice_angstrom": [[11.0, 0.0, 0.0], [-5.5, 9.526, 0.0], [0.0, 0.0, 24.616]], "sites_fractional": [["Mo", 0.1798, 0.6741, 0.0611], ["S", 0.8458, 0.3415, 0.9982], ["S", 0.8475, 0.3422, 0.1234], ["Mo", 0.3438, 0.0061, 0.0595], ["S", 0.0147, 0.6752, 0.9975], ["S", 0.0129, 0.6736, 0.1245], ["Mo", 0.1787, 0.1739, 0.0603], ["S", 0.8479, 0.8419, 0.0001], ["S", 0.8481, 0.8426, 0.125], ["Mo", 0.3458, 0.508, 0.0613], ["S", 0.0115, 0.1737, 0.9977], ["S", 0.0146, 0.1766, 0.1241], ["Mo", 0.5128, 0.842, 0.0625], ["S", 0.1804, 0.5089, 0.9975], ["S", 0.179, 0.5077, 0.1242], ["Mo", 0.5106, 0.3397, 0.0596], ["S", 0.1777, 0.007, 0.9971], ["S", 0.1804, 0.0091, 0.1237], ["Mo", 0.6797, 0.6762, 0.0618], ["S", 0.3448, 0.3415, 0.9971], ["S", 0.3453, 0.34, 0.1236], ["Mo", 0.8465, 0.0092, 0.062], ["S", 0.5148, 0.6778, 0.9998], ["S", 0.5122, 0.6739, 0.1257], ["Mo", 0.6786, 0.1743, 0.061], ["S", 0.3473, 0.8397, 0.998], ["S", 0.3441, 0.842, 0.1243], ["Mo", 0.8473, 0.5087, 0.0605], ["S", 0.5127, 0.1738, 0.9964], ["S", 0.508, 0.171, 0.1222], ["Mo", 0.0148, 0.8415, 0.0615], ["S", 0.6793, 0.5098, 0.9975], ["S", 0.6786, 0.5078, 0.1222], ["Mo", 0.0139, 0.3418, 0.0606], ["S", 0.6787, 0.0077, 0.9987], ["S", 0.68, 0.0103, 0.1253], ["Ga", 0.9723, 0.8105, 0.5077], ["O", 0.6581, 0.7247, 0.6395], ["Y", 0.4259, 0.3669, 0.7724], ["Y", 0.1885, 0.7356, 0.7157], ["O", 0.4421, 0.5948, 0.8885], ["O", 0.6226, 0.3693, 0.6041], ["Y", 0.9909, 0.0382, 0.4342], ["O", 0.3773, 0.9658, 0.4589], ["O", 0.6066, 0.3163, 0.7348], ["O", 0.2868, 0.0371, 0.2977], ["Y", 0.6805, 0.4852, 0.5265], ["O", 0.7119, 0.7446, 0.3498], ["Y", 0.6493, 0.5341, 0.6645], ["Y", 0.5186, 0.1935, 0.2846], ["O", 0.982, 0.0577, 0.3027], ["Y", 0.6139, 0.0454, 0.4397], ["O", 0.9733, 0.6655, 0.3142], ["O", 0.0244, 0.8699, 0.3914], ["Y", 0.2712, 0.9579, 0.3784], ["O", 0.4686, 0.338, 0.4747], ["Y", 0.2135, 0.1868, 0.3105], ["O", 0.3555, 0.6999, 0.6722], ["O", 0.989, 0.4078, 0.2807], ["Y", 0.9051, 0.2032, 0.3235], ["O", 0.305, 0.5344, 0.4712], ["Y", 0.968, 0.8537, 0.6417], ["O", 0.2662, 0.8406, 0.8683], ["O", 0.0788, 0.236, 0.4837], ["O", 0.0733, 0.7183, 0.4887], ["O", 0.3845, 0.5626, 0.7666], ["O", 0.1619, 0.3956, 0.6057], ["Y", 0.972, 0.6401, 0.4037], ["Y", 0.5598, 0.7468, 0.721], ["O", 0.6759, 0.2597, 0.4731], ["Y", 0.0464, 0.6805, 0.8525], ["Y", 0.6804, 0.1971, 0.5698], ["O", 0.7584, 0.652, 0.2458], ["Y", 0.6309, 0.6839, 0.432], ["Y", 0.6934, 0.332, 0.8286], ["O", 0.5463, 0.8242, 0.4623], ["O", 0.0729, 0.7942, 0.7757], ["O", 0.6769, 0.4124, 0.3219], ["O", 0.9126, 0.8675, 0.7235], ["Ga", 0.761, 0.0372, 0.6532], ["O", 0.307, 0.1148, 0.7917], ["O", 0.3932, 0.0223, 0.6756], ["Y", 0.0931, 0.0588, 0.7585], ["O", 0.218, 0.7283, 0.3844], ["O", 0.8112, 0.2491, 0.7708], ["O", 0.0976, 0.9995, 0.5186], ["O", 0.4126, 0.3264, 0.2753], ["O", 0.7603, 0.5637, 0.4431], ["O", 0.8825, 0.6924, 0.5665], ["O", 0.8639, 0.533, 0.7947], ["O", 0.8371, 0.1187, 0.405], ["Y", 0.0507, 0.6128, 0.57], ["O", 0.5526, 0.095, 0.8241], ["Y", 0.1605, 0.5328, 0.3346], ["O", 0.422, 0.4025, 0.6797], ["O", 0.5802, 0.6181, 0.5289], ["O", 0.9636, 0.1063, 0.8112], ["O", 0.3808, 0.6105, 0.2956], ["O", 0.3731, 0.8632, 0.7679], ["O", 0.2826, 0.6892, 0.5542], ["O", 0.1575, 0.3347, 0.3543], ["O", 0.8862, 0.4085, 0.5448], ["O", 0.8329, 0.8481, 0.4801], ["O", 0.1444, 0.0796, 0.6533], ["Y", 0.0317, 0.3357, 0.8017], ["O", 0.5898, 0.8064, 0.8094], ["Y", 0.65, 0.6616, 0.8489], ["O", 0.5633, 0.4265, 0.8431], ["O", 0.5199, 0.1294, 0.3713], ["Y", 0.3503, 0.5134, 0.5541], ["Y", 0.7454, 0.0311, 0.8242], ["Y", 0.5511, 0.5414, 0.3016], ["O", 0.1842, 0.2908, 0.7527], ["Y", 0.5592, 0.0884, 0.7321], ["Ga", 0.3524, 0.985, 0.8202], ["Y", 0.3603, 0.6969, 0.834], ["O", 0.7021, 0.1377, 0.2779], ["O", 0.6039, 0.9582, 0.6051], ["Y", 0.3803, 0.199, 0.637], ["Y", 0.9169, 0.3027, 0.471], ["O", 0.1404, 0.7825, 0.6326], ["Y", 0.0862, 0.1778, 0.5763], ["O", 0.8777, 0.6121, 0.6829], ["O", 0.8686, 0.7154, 0.8783], ["O", 0.7789, 0.2151, 0.6517], ["Y", 0.2905, 0.3593, 0.4289], ["O", 0.6589, 0.3243, 0.2157], ["Y", 0.3097, 0.7384, 0.4663], ["Y", 0.6046, 0.3495, 0.4063], ["O", 0.2326, 0.1391, 0.4046], ["Y", 0.9076, 0.8268, 0.3106], ["Y", 0.8467, 0.3986, 0.7077], ["Y", 0.3783, 0.8771, 0.6111], ["Y", 0.8464, 0.4871, 0.2631], ["Ga", 0.8737, 0.6899, 0.753], ["O", 0.4909, 0.4839, 0.3852], ["O", 0.4385, 0.0856, 0.5688], ["Y", 0.6931, 0.8566, 0.5514], ["O", 0.6709, 0.6236, 0.7541], ["O", 0.8773, 0.9986, 0.6098], ["O", 0.3101, 0.2719, 0.5641], ["O", 0.8439, 0.2619, 0.872], ["Y", 0.3344, 0.1233, 0.5027], ["Y", 0.245, 0.4599, 0.6907], ["O", 0.1354, 0.5431, 0.8423], ["O", 0.6865, 0.98, 0.7211], ["O", 0.7483, 0.8919, 0.8907], ["O", 0.0741, 0.4922, 0.7224], ["O", 0.7589, 0.088, 0.5151], ["O", 0.9806, 0.4436, 0.4001], ["H", 0.7512, 0.6757, 0.2087], ["H", 0.6087, 0.3606, 0.1958], ["H", 0.42, 0.7031, 0.2802], ["H", 0.7176, 0.1355, 0.2394], ["H", 0.3952, 0.5085, 0.9086], ["H", 0.8207, 0.9367, 0.9174], ["H", 0.8942, 0.7998, 0.8986], ["H", 0.8656, 0.2698, 0.9101]]}, "structure_after_r2scan": {"lattice_angstrom": [[11.0, 0.0, 0.0], [-5.5, 9.526, 0.0], [0.0, 0.0, 24.616]], "sites_fractional": [["Mo", 0.2639, 0.6902, 0.0575], ["S", 0.9326, 0.3586, 0.996], ["S", 0.9293, 0.3573, 0.1225], ["Mo", 0.43, 0.0228, 0.0561], ["S", 0.0959, 0.6902, 0.9942], ["S", 0.0987, 0.6917, 0.1215], ["Mo", 0.2636, 0.1903, 0.0582], ["S", 0.9311, 0.8596, 0.9959], ["S", 0.9319, 0.8581, 0.1222], ["Mo", 0.431, 0.5247, 0.0584], ["S", 0.0969, 0.1917, 0.9953], ["S", 0.0982, 0.1907, 0.1226], ["Mo", 0.5979, 0.8578, 0.0577], ["S", 0.2625, 0.5219, 0.9953], ["S", 0.2651, 0.5259, 0.1222], ["Mo", 0.5968, 0.3562, 0.0582], ["S", 0.2626, 0.0244, 0.9937], ["S", 0.2658, 0.0239, 0.1211], ["Mo", 0.7646, 0.6912, 0.0586], ["S", 0.4302, 0.3575, 0.9947], ["S", 0.43, 0.3573, 0.1213], ["Mo", 0.9306, 0.0253, 0.059], ["S", 0.5991, 0.6908, 0.9951], ["S", 0.5973, 0.6917, 0.1218], ["Mo", 0.7634, 0.1904, 0.0583], ["S", 0.431, 0.8555, 0.9932], ["S", 0.4303, 0.8577, 0.1205], ["Mo", 0.9309, 0.5246, 0.0586], ["S", 0.5983, 0.1915, 0.9935], ["S", 0.5943, 0.1863, 0.12], ["Mo", 0.0981, 0.858, 0.058], ["S", 0.7634, 0.5231, 0.9953], ["S", 0.7642, 0.524, 0.1215], ["Mo", 0.0978, 0.3577, 0.0595], ["S", 0.7649, 0.0256, 0.995], ["S", 0.7628, 0.024, 0.1221], ["Ga", 0.9429, 0.8108, 0.5069], ["O", 0.6599, 0.7049, 0.65], ["Y", 0.4002, 0.3517, 0.7771], ["Y", 0.1713, 0.7295, 0.7151], ["O", 0.4377, 0.5991, 0.8928], ["O", 0.5945, 0.3633, 0.6023], ["Y", 0.9645, 0.0402, 0.4335], ["O", 0.3471, 0.9676, 0.4575], ["O", 0.5942, 0.3097, 0.7373], ["O", 0.2566, 0.0396, 0.2971], ["Y", 0.6424, 0.4955, 0.5298], ["O", 0.6796, 0.7426, 0.3498], ["Y", 0.6236, 0.501, 0.6727], ["Y", 0.4871, 0.1966, 0.286], ["O", 0.9508, 0.0578, 0.303], ["Y", 0.5828, 0.0509, 0.4375], ["O", 0.9401, 0.6647, 0.3146], ["O", 0.9936, 0.87, 0.3905], ["Y", 0.2379, 0.9589, 0.3781], ["O", 0.4343, 0.3441, 0.4767], ["Y", 0.1823, 0.1882, 0.3089], ["O", 0.3395, 0.6883, 0.6716], ["O", 0.9604, 0.4113, 0.2799], ["Y", 0.8792, 0.2078, 0.324], ["O", 0.282, 0.5422, 0.4673], ["Y", 0.9126, 0.8334, 0.6443], ["O", 0.2501, 0.8307, 0.87], ["O", 0.0545, 0.2398, 0.4842], ["O", 0.0421, 0.7172, 0.4873], ["O", 0.3716, 0.553, 0.7691], ["O", 0.1396, 0.3875, 0.6088], ["Y", 0.9376, 0.6385, 0.4041], ["Y", 0.5501, 0.7354, 0.7223], ["O", 0.6419, 0.2591, 0.4745], ["Y", 0.0316, 0.6648, 0.853], ["Y", 0.6515, 0.1998, 0.5698], ["O", 0.7286, 0.6523, 0.2457], ["Y", 0.5943, 0.6815, 0.4313], ["Y", 0.6735, 0.3218, 0.8288], ["O", 0.5197, 0.8313, 0.4618], ["O", 0.0554, 0.7801, 0.7773], ["O", 0.6436, 0.4144, 0.3239], ["O", 0.8883, 0.8534, 0.7295], ["Ga", 0.7301, 0.0286, 0.6513], ["O", 0.2854, 0.1021, 0.7928], ["O", 0.3656, 0.0079, 0.6776], ["Y", 0.0719, 0.0477, 0.7591], ["O", 0.1848, 0.7298, 0.3839], ["O", 0.7955, 0.2345, 0.772], ["O", 0.0696, 0.9998, 0.5154], ["O", 0.3821, 0.3291, 0.2733], ["O", 0.7263, 0.5648, 0.4453], ["O", 0.8545, 0.6905, 0.5651], ["O", 0.8507, 0.5178, 0.7956], ["O", 0.8102, 0.1213, 0.4048], ["Y", 0.0162, 0.6113, 0.5699], ["O", 0.5338, 0.0847, 0.8233], ["Y", 0.1298, 0.5362, 0.3348], ["O", 0.3955, 0.3795, 0.685], ["O", 0.5445, 0.627, 0.5305], ["O", 0.9463, 0.0959, 0.8144], ["O", 0.3553, 0.6178, 0.3003], ["O", 0.3535, 0.851, 0.7688], ["O", 0.247, 0.6818, 0.5528], ["O", 0.1248, 0.3349, 0.3528], ["O", 0.8652, 0.4, 0.5466], ["O", 0.8041, 0.8479, 0.4779], ["O", 0.1066, 0.0666, 0.6558], ["Y", 0.0157, 0.3257, 0.8051], ["O", 0.5758, 0.799, 0.8113], ["Y", 0.639, 0.653, 0.8495], ["O", 0.5416, 0.4136, 0.8475], ["O", 0.4895, 0.1333, 0.3714], ["Y", 0.3139, 0.5146, 0.5524], ["Y", 0.7278, 0.0219, 0.8246], ["Y", 0.5208, 0.5412, 0.3022], ["O", 0.1662, 0.2821, 0.7572], ["Y", 0.5396, 0.0792, 0.7313], ["Ga", 0.3336, 0.973, 0.8205], ["Y", 0.3467, 0.6881, 0.8335], ["O", 0.6766, 0.1521, 0.2773], ["O", 0.5742, 0.9497, 0.6038], ["Y", 0.3396, 0.179, 0.639], ["Y", 0.8893, 0.3019, 0.4713], ["O", 0.1135, 0.773, 0.6338], ["Y", 0.0581, 0.171, 0.5782], ["O", 0.8577, 0.5956, 0.6846], ["O", 0.8487, 0.6848, 0.884], ["O", 0.7433, 0.2041, 0.6532], ["Y", 0.2579, 0.3596, 0.4278], ["O", 0.6238, 0.3332, 0.2153], ["Y", 0.2781, 0.7412, 0.4655], ["Y", 0.5723, 0.3525, 0.4089], ["O", 0.2017, 0.1413, 0.4019], ["Y", 0.8763, 0.8275, 0.311], ["Y", 0.8375, 0.3882, 0.7103], ["Y", 0.3491, 0.8684, 0.6106], ["Y", 0.8123, 0.4847, 0.2659], ["Ga", 0.8575, 0.6756, 0.7549], ["O", 0.4602, 0.4817, 0.385], ["O", 0.4062, 0.076, 0.5698], ["Y", 0.6648, 0.8717, 0.5419], ["O", 0.6553, 0.6079, 0.7601], ["O", 0.8442, 0.9894, 0.6075], ["O", 0.2792, 0.2575, 0.5673], ["O", 0.8198, 0.2502, 0.874], ["Y", 0.3083, 0.1249, 0.5041], ["Y", 0.2298, 0.4515, 0.6929], ["O", 0.1233, 0.5299, 0.8476], ["O", 0.6635, 0.9676, 0.7197], ["O", 0.7552, 0.885, 0.8901], ["O", 0.0619, 0.485, 0.7269], ["O", 0.7303, 0.0902, 0.5132], ["O", 0.9481, 0.4431, 0.3993], ["H", 0.7164, 0.6719, 0.2086], ["H", 0.5666, 0.3676, 0.1995], ["H", 0.405, 0.7183, 0.2958], ["H", 0.6961, 0.158, 0.2388], ["H", 0.3883, 0.5027, 0.9045], ["H", 0.8545, 0.9382, 0.8972], ["H", 0.8726, 0.7628, 0.9082], ["H", 0.8453, 0.2618, 0.9118]]}, "definitions": "The barrier for holes is the channel's valence edge less the insulator's, and that for electrons is the insulator's conduction edge less the channel's. By our own rule, the glass's valence edge passes over one filled level for every 20 anions, which in oxides usually puts it 0.2 to 0.7 eV under the highest, and with nitrogen can put it further. Its conduction edge passes over up to as many empty levels that are spread over fewer than ten atoms.", "run_times": ["r²SCAN and HSE06 on the channel in our DFT code, 2 runs (3 to 12 atoms): 8 to 30 s each on 16 vCPUs (AMD EPYC, Intel Xeon).", "melt, quench and vibrations of the glass with PET-MAD, 6 runs (100 atoms): 735 to 2,559 s each on 4 vCPUs (AMD EPYC, Intel Xeon).", "r²SCAN relaxation of the glass in our DFT code, 6 runs (100 atoms): 115 to 402 s each on 16 vCPUs (AMD EPYC, Intel Xeon).", "levels of the glass in our DFT code, once with HSE06 and twice with dielectric-dependent PBE0, 6 runs (100 atoms): 218 to 368 s each on 16 vCPUs (AMD EPYC).", "melt and quench of the film with PET-MAD, 16 runs (122 atoms): 1,410 to 2,651 s each on 4 vCPUs (AMD EPYC).", "relaxation of the sheet on the film with PET-MAD and D3, 16 runs (158 atoms): 392 to 1,080 s each on 4 vCPUs (AMD EPYC).", "r²SCAN+rVV10 relaxation of the stack in our DFT code, 16 runs (158 atoms): 68 to 136 s each on 16 vCPUs (AMD EPYC, Intel Xeon)."]}